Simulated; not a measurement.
{"material": "amorphous Ga₀.₈Nb₀.₂O₁.₇ on GaN", "family": "amorphous insulators on GaN and silicon carbide", "design": {"channel": "GaN", "host": "Ga", "guest": "Nb", "share": 0.2, "nitrogen": 0}, "what": "one periodic stack of amorphous Ga₀.₈Nb₀.₂O₁.₇ and GaN(0001), with two interfaces", "formula": "Ga157Nb9H18N120O87", "method": "Quenched from the melt with the learned potential PET-MAD, and partly relaxed in r²SCAN with the channel's inner planes held. The barriers use this stack's line-up, HSE06 edges for the channel, and dielectric-dependent PBE0 edges for the vibrating glass. The channel is two mirrored halves, whose backs are capped with hydrogen and face each other across a gap.", "check_against_measurements": {"summary": "Barriers for holes were compared with 18 photoemission values from three groups, mostly of simple oxides on GaN. A change of insulator within one group's values was 0.63 eV off, against 1.03 eV for predicting no change, but among the metal oxides alone it was hardly better than predicting no change. Barriers for electrons failed the same check (1.6 eV off, no better than no change), and oxynitrides, the interface's own dipole and the other properties are unchecked.", "properties": {"barrier for holes": {"bar": "missed, with an error in a change of 0.63 eV, where 0.5 was allowed and predicting no change gives 1.03", "least_change_taken_as_resolved": "0.65 eV"}}, "failed": {"barrier for electrons": "an error in a change of 1.63 eV, against a bar of 0.50 and 1.60 for predicting no change"}}, "known_limit": "Against 12 measured cases on GaN and SiC, ten of this method's conduction edges were within about 0.8 eV, as often high as low. MgO's was about 3 eV too low, and that of an oxide of Al and Ti 1.5 eV too high. So a change in the barrier for electrons between insulators was no better than predicting none.", "caveats": ["By our own rule, a cell is partly crystallised if its cations' strongest Bragg peak is over half a perfect crystal's. Glassy ones have 0.15 to 0.4 of it, and some lie between.", "The hybrid's gaps of these glasses can miss those of real films by about 2 eV either way. Silica's is 9.9 eV against a measured 8.9 (Afanas'ev and Stesmans, 2000), and MgO's barriers on GaN are 2.3 eV for holes and 0.1 for electrons, against a measured 1.2 and 2.8 (Supardan and colleagues, 2019)."], "against_photoemission": "This very pair wasn't compared. In the check's Ga₂O₃ on GaN, the insulator's conduction edge over the channel's valence edge is 0.38 eV below one group's measured value, and the barrier for holes is within 0.1 eV of one group's measured value. This design may miss by another amount.", "quench_ps": 14.7, "partly_crystallised": false, "strongest_bragg_peak_of_the_cations": 0.462, "barriers_ev": {"electrons": 0.91, "holes": 1.342}, "r2scan_gap_at_one_k_point_ev": 2.415, "largest_force_left_ev_angstrom": 0.029, "structure_from_learned_potential": {"lattice_angstrom": [[9.567, 5.524, 0.0], [-9.567, 5.524, 0.0], [0.0, 0.0, 48.035]], "sites_fractional": [["Ga", 0.991, 0.4922, 0.5863], ["Ga", 0.1663, 0.8289, 0.5829], ["Ga", 0.0022, 0.9972, 0.5831], ["Ga", 0.168, 0.3371, 0.5842], ["Ga", 0.3367, 0.6634, 0.5844], ["Ga", 0.3316, 0.1641, 0.5846], ["Ga", 0.4995, 0.493, 0.5839], ["Ga", 0.6732, 0.8337, 0.5812], ["Ga", 0.5002, 0.9937, 0.5843], ["Ga", 0.6601, 0.3227, 0.5835], ["Ga", 0.8317, 0.6663, 0.5853], ["Ga", 0.8348, 0.1627, 0.5829], ["N", 0.1642, 0.6581, 0.5724], ["N", 0.3344, 0.997, 0.5715], ["N", 0.1662, 0.1683, 0.5711], ["N", 0.335, 0.4978, 0.5705], ["N", 0.501, 0.8293, 0.5701], ["N", 0.4976, 0.3276, 0.5698], ["N", 0.6651, 0.6612, 0.5707], ["N", 0.8391, 0.0006, 0.5693], ["N", 0.6675, 0.1598, 0.5701], ["N", 0.8275, 0.4963, 0.572], ["N", 0.9993, 0.8295, 0.5701], ["N", 0.9996, 0.3321, 0.571], ["Ga", 0.1662, 0.6646, 0.5308], ["Ga", 0.334, 0.0001, 0.5304], ["Ga", 0.1669, 0.1674, 0.5303], ["Ga", 0.3338, 0.4998, 0.5301], ["Ga", 0.4997, 0.8329, 0.5298], ["Ga", 0.4996, 0.3326, 0.5298], ["Ga", 0.6665, 0.6651, 0.5301], ["Ga", 0.8346, 0.0007, 0.5292], ["Ga", 0.6666, 0.1656, 0.5298], ["Ga", 0.8327, 0.4997, 0.5308], ["Ga", 0.9994, 0.8326, 0.5298], ["Ga", 0.0002, 0.3336, 0.5303], ["N", 0.0, 0.5, 0.5167], ["N", 0.1667, 0.8333, 0.5167], ["N", 0.0, 0.0, 0.5167], ["N", 0.1667, 0.3333, 0.5167], ["N", 0.3333, 0.6667, 0.5167], ["N", 0.3333, 0.1667, 0.5167], ["N", 0.5, 0.5, 0.5167], ["N", 0.6667, 0.8333, 0.5167], ["N", 0.5, 0.0, 0.5167], ["N", 0.6667, 0.3333, 0.5167], ["N", 0.8333, 0.6667, 0.5167], ["N", 0.8333, 0.1667, 0.5167], ["Ga", 0.0, 0.5, 0.476], ["Ga", 0.1667, 0.8333, 0.476], ["Ga", 0.0, 0.0, 0.476], ["Ga", 0.1667, 0.3333, 0.476], ["Ga", 0.3333, 0.6667, 0.476], ["Ga", 0.3333, 0.1667, 0.476], ["Ga", 0.5, 0.5, 0.476], ["Ga", 0.6667, 0.8333, 0.476], ["Ga", 0.5, 0.0, 0.476], ["Ga", 0.6667, 0.3333, 0.476], ["Ga", 0.8333, 0.6667, 0.476], ["Ga", 0.8333, 0.1667, 0.476], ["N", 0.1667, 0.6667, 0.4626], ["N", 0.3333, 1.0, 0.4626], ["N", 0.1667, 0.1667, 0.4626], ["N", 0.3333, 0.5, 0.4626], ["N", 0.5, 0.8333, 0.4626], ["N", 0.5, 0.3333, 0.4626], ["N", 0.6667, 0.6667, 0.4626], ["N", 0.8333, 1.0, 0.4626], ["N", 0.6667, 0.1667, 0.4626], ["N", 0.8333, 0.5, 0.4626], ["N", 0.0, 0.8333, 0.4626], ["N", 1.0, 0.3333, 0.4626], ["Ga", 0.1667, 0.6667, 0.4219], ["Ga", 0.3333, 1.0, 0.4219], ["Ga", 0.1667, 0.1667, 0.4219], ["Ga", 0.3333, 0.5, 0.4219], ["Ga", 0.5, 0.8333, 0.4219], ["Ga", 0.5, 0.3333, 0.4219], ["Ga", 0.6667, 0.6667, 0.4219], ["Ga", 0.8333, 1.0, 0.4219], ["Ga", 0.6667, 0.1667, 0.4219], ["Ga", 0.8333, 0.5, 0.4219], ["Ga", 0.0, 0.8333, 0.4219], ["Ga", 1.0, 0.3333, 0.4219], ["N", 0.0, 0.5, 0.4086], ["N", 0.1667, 0.8333, 0.4086], ["N", 0.0, 0.0, 0.4086], ["N", 0.1667, 0.3333, 0.4086], ["N", 0.3333, 0.6667, 0.4086], ["N", 0.3333, 0.1667, 0.4086], ["N", 0.5, 0.5, 0.4086], ["N", 0.6667, 0.8333, 0.4086], ["N", 0.5, 0.0, 0.4086], ["N", 0.6667, 0.3333, 0.4086], ["N", 0.8333, 0.6667, 0.4086], ["N", 0.8333, 0.1667, 0.4086], ["Ga", 0.0, 0.5, 0.3678], ["Ga", 0.1667, 0.8333, 0.3678], ["Ga", 0.0, 0.0, 0.3678], ["Ga", 0.1667, 0.3333, 0.3678], ["Ga", 0.3333, 0.6667, 0.3678], ["Ga", 0.3333, 0.1667, 0.3678], ["Ga", 0.5, 0.5, 0.3678], ["Ga", 0.6667, 0.8333, 0.3678], ["Ga", 0.5, 0.0, 0.3678], ["Ga", 0.6667, 0.3333, 0.3678], ["Ga", 0.8333, 0.6667, 0.3678], ["Ga", 0.8333, 0.1667, 0.3678], ["N", 0.1667, 0.6667, 0.3545], ["N", 0.3333, 1.0, 0.3545], ["N", 0.1667, 0.1667, 0.3545], ["N", 0.3333, 0.5, 0.3545], ["N", 0.5, 0.8333, 0.3545], ["N", 0.5, 0.3333, 0.3545], ["N", 0.6667, 0.6667, 0.3545], ["N", 0.8333, 1.0, 0.3545], ["N", 0.6667, 0.1667, 0.3545], ["N", 0.8333, 0.5, 0.3545], ["N", 0.0, 0.8333, 0.3545], ["N", 1.0, 0.3333, 0.3545], ["H", 0.3333, 1.0, 0.3333], ["H", 0.1667, 0.1667, 0.3333], ["H", 0.3333, 0.5, 0.3333], ["H", 0.5, 0.8333, 0.3333], ["H", 0.6667, 0.6667, 0.3333], ["H", 0.6667, 0.1667, 0.3333], ["H", 0.8333, 0.5, 0.3333], ["H", 0.0, 0.8333, 0.3333], ["H", 1.0, 0.3333, 0.3333], ["Ga", 0.9952, 0.5004, 0.9996], ["Ga", 0.1588, 0.8355, 0.9999], ["Ga", 0.9957, 0.999, 0.0024], ["Ga", 0.1628, 0.3376, 0.9998], ["Ga", 0.3322, 0.6677, 0.0003], ["Ga", 0.3323, 0.1699, 0.9998], ["Ga", 0.4948, 0.5004, 0.9999], ["Ga", 0.6666, 0.8398, 0.001], ["Ga", 0.4888, 0.9979, 0.0005], ["Ga", 0.6629, 0.3323, 0.0014], ["Ga", 0.8294, 0.6667, 0.0007], ["Ga", 0.8305, 0.1681, 0.9994], ["N", 0.1639, 0.6684, 0.0119], ["N", 0.3255, 0.0013, 0.014], ["N", 0.165, 0.1706, 0.0124], ["N", 0.3299, 0.5009, 0.0139], ["N", 0.4965, 0.8346, 0.0139], ["N", 0.4975, 0.3359, 0.0136], ["N", 0.6617, 0.6682, 0.0125], ["N", 0.8313, 0.0046, 0.0146], ["N", 0.6609, 0.1632, 0.0127], ["N", 0.8296, 0.4997, 0.0139], ["N", 0.9938, 0.8315, 0.0149], ["N", 0.9956, 0.3347, 0.0134], ["Ga", 0.1663, 0.6669, 0.0534], ["Ga", 0.3323, 0.0001, 0.0541], ["Ga", 0.1671, 0.1678, 0.0536], ["Ga", 0.333, 0.5001, 0.0541], ["Ga", 0.4996, 0.8335, 0.0541], ["Ga", 0.4996, 0.3336, 0.0541], ["Ga", 0.6661, 0.6668, 0.0537], ["Ga", 0.833, 0.0009, 0.0545], ["Ga", 0.6663, 0.1658, 0.0537], ["Ga", 0.8334, 0.5002, 0.0542], ["Ga", 0.9995, 0.8328, 0.0547], ["Ga", 0.9993, 0.3334, 0.0538], ["N", 0.0, 0.5, 0.0674], ["N", 0.1667, 0.8333, 0.0674], ["N", 0.0, 0.0, 0.0674], ["N", 0.1667, 0.3333, 0.0674], ["N", 0.3333, 0.6667, 0.0674], ["N", 0.3333, 0.1667, 0.0674], ["N", 0.5, 0.5, 0.0674], ["N", 0.6667, 0.8333, 0.0674], ["N", 0.5, 0.0, 0.0674], ["N", 0.6667, 0.3333, 0.0674], ["N", 0.8333, 0.6667, 0.0674], ["N", 0.8333, 0.1667, 0.0674], ["Ga", 0.0, 0.5, 0.1081], ["Ga", 0.1667, 0.8333, 0.1081], ["Ga", 0.0, 0.0, 0.1081], ["Ga", 0.1667, 0.3333, 0.1081], ["Ga", 0.3333, 0.6667, 0.1081], ["Ga", 0.3333, 0.1667, 0.1081], ["Ga", 0.5, 0.5, 0.1081], ["Ga", 0.6667, 0.8333, 0.1081], ["Ga", 0.5, 0.0, 0.1081], ["Ga", 0.6667, 0.3333, 0.1081], ["Ga", 0.8333, 0.6667, 0.1081], ["Ga", 0.8333, 0.1667, 0.1081], ["N", 0.1667, 0.6667, 0.1215], ["N", 0.3333, 1.0, 0.1215], ["N", 0.1667, 0.1667, 0.1215], ["N", 0.3333, 0.5, 0.1215], ["N", 0.5, 0.8333, 0.1215], ["N", 0.5, 0.3333, 0.1215], ["N", 0.6667, 0.6667, 0.1215], ["N", 0.8333, 1.0, 0.1215], ["N", 0.6667, 0.1667, 0.1215], ["N", 0.8333, 0.5, 0.1215], ["N", 0.0, 0.8333, 0.1215], ["N", 1.0, 0.3333, 0.1215], ["Ga", 0.1667, 0.6667, 0.1622], ["Ga", 0.3333, 1.0, 0.1622], ["Ga", 0.1667, 0.1667, 0.1622], ["Ga", 0.3333, 0.5, 0.1622], ["Ga", 0.5, 0.8333, 0.1622], ["Ga", 0.5, 0.3333, 0.1622], ["Ga", 0.6667, 0.6667, 0.1622], ["Ga", 0.8333, 1.0, 0.1622], ["Ga", 0.6667, 0.1667, 0.1622], ["Ga", 0.8333, 0.5, 0.1622], ["Ga", 0.0, 0.8333, 0.1622], ["Ga", 1.0, 0.3333, 0.1622], ["N", 0.0, 0.5, 0.1755], ["N", 0.1667, 0.8333, 0.1755], ["N", 0.0, 0.0, 0.1755], ["N", 0.1667, 0.3333, 0.1755], ["N", 0.3333, 0.6667, 0.1755], ["N", 0.3333, 0.1667, 0.1755], ["N", 0.5, 0.5, 0.1755], ["N", 0.6667, 0.8333, 0.1755], ["N", 0.5, 0.0, 0.1755], ["N", 0.6667, 0.3333, 0.1755], ["N", 0.8333, 0.6667, 0.1755], ["N", 0.8333, 0.1667, 0.1755], ["Ga", 0.0, 0.5, 0.2163], ["Ga", 0.1667, 0.8333, 0.2163], ["Ga", 0.0, 0.0, 0.2163], ["Ga", 0.1667, 0.3333, 0.2163], ["Ga", 0.3333, 0.6667, 0.2163], ["Ga", 0.3333, 0.1667, 0.2163], ["Ga", 0.5, 0.5, 0.2163], ["Ga", 0.6667, 0.8333, 0.2163], ["Ga", 0.5, 0.0, 0.2163], ["Ga", 0.6667, 0.3333, 0.2163], ["Ga", 0.8333, 0.6667, 0.2163], ["Ga", 0.8333, 0.1667, 0.2163], ["N", 0.1667, 0.6667, 0.2296], ["N", 0.3333, 1.0, 0.2296], ["N", 0.1667, 0.1667, 0.2296], ["N", 0.3333, 0.5, 0.2296], ["N", 0.5, 0.8333, 0.2296], ["N", 0.5, 0.3333, 0.2296], ["N", 0.6667, 0.6667, 0.2296], ["N", 0.8333, 1.0, 0.2296], ["N", 0.6667, 0.1667, 0.2296], ["N", 0.8333, 0.5, 0.2296], ["N", 0.0, 0.8333, 0.2296], ["N", 1.0, 0.3333, 0.2296], ["H", 0.3333, 1.0, 0.2508], ["H", 0.1667, 0.1667, 0.2508], ["H", 0.3333, 0.5, 0.2508], ["H", 0.5, 0.8333, 0.2508], ["H", 0.6667, 0.6667, 0.2508], ["H", 0.6667, 0.1667, 0.2508], ["H", 0.8333, 0.5, 0.2508], ["H", 0.0, 0.8333, 0.2508], ["H", 1.0, 0.3333, 0.2508], ["O", 0.7954, 0.5167, 0.8662], ["O", 0.0505, 0.6528, 0.7639], ["O", 0.9437, 0.6699, 0.8127], ["O", 0.3145, 0.3189, 0.662], ["Ga", 0.6524, 0.0704, 0.788], ["O", 0.8303, 0.1528, 0.6225], ["Ga", 0.8498, 0.9896, 0.6438], ["O", 0.6804, 0.4577, 0.6556], ["O", 0.6169, 0.9376, 0.7618], ["O", 0.4581, 0.4777, 0.9614], ["Ga", 0.6093, 0.4977, 0.7255], ["O", 0.7206, 0.5182, 0.7574], ["Nb", 0.0199, 0.814, 0.6463], ["O", 0.8444, 0.6938, 0.6236], ["Nb", 0.1444, 0.1624, 0.9037], ["O", 0.8371, 0.6605, 0.9625], ["O", 0.3795, 0.6637, 0.6221], ["O", 0.9811, 0.8471, 0.8596], ["Nb", 0.0988, 0.642, 0.9076], ["Ga", 0.6206, 0.225, 0.6962], ["O", 0.7231, 0.9456, 0.8633], ["O", 0.0131, 0.078, 0.872], ["O", 0.993, 0.4238, 0.673], ["O", 0.8412, 0.149, 0.8036], ["O", 0.1359, 0.8592, 0.9624], ["Ga", 0.7305, 0.1056, 0.8486], ["O", 0.2983, 0.34, 0.9155], ["O", 0.4391, 0.6643, 0.8534], ["Ga", 0.2953, 0.9875, 0.942], ["O", 0.3143, 0.6007, 0.761], ["Ga", 0.5452, 0.8128, 0.6377], ["O", 0.9707, 0.4863, 0.961], ["Ga", 0.8544, 0.4591, 0.6562], ["O", 0.6702, 0.9567, 0.6637], ["O", 0.6677, 0.1785, 0.8781], ["Ga", 0.8157, 0.4941, 0.9443], ["O", 0.8295, 0.352, 0.7239], ["O", 0.0059, 0.1586, 0.6592], ["O", 0.7202, 0.6258, 0.6994], ["O", 0.6713, 0.883, 0.9635], ["O", 0.1487, 0.9911, 0.6671], ["Ga", 0.1637, 0.1453, 0.6456], ["O", 0.4557, 0.6452, 0.9121], ["O", 0.2312, 0.1723, 0.7179], ["O", 0.8956, 0.4156, 0.9125], ["O", 0.8313, 0.8863, 0.7865], ["O", 0.3134, 0.1679, 0.6224], ["Ga", 0.9957, 0.3143, 0.6436], ["O", 0.5714, 0.1479, 0.7659], ["Ga", 0.7404, 0.5908, 0.8952], ["Ga", 0.6294, 0.92, 0.7008], ["Ga", 0.489, 0.2989, 0.6422], ["O", 0.5186, 0.9648, 0.6225], ["O", 0.8613, 0.8985, 0.9181], ["Ga", 0.7044, 0.6366, 0.6583], ["O", 0.3026, 0.842, 0.7601], ["O", 0.4464, 0.8951, 0.8707], ["Ga", 0.9206, 0.3469, 0.8091], ["O", 0.2908, 0.5396, 0.6793], ["Ga", 0.8134, 0.3634, 0.8777], ["O", 0.6662, 0.3371, 0.9629], ["O", 0.8722, 0.3008, 0.8468], ["Ga", 0.5019, 0.8466, 0.948], ["O", 0.1657, 0.3839, 0.9622], ["Ga", 0.9568, 0.0682, 0.7929], ["Ga", 0.8452, 0.0165, 0.9446], ["Nb", 0.539, 0.7701, 0.8797], ["O", 0.0066, 0.1977, 0.92], ["O", 0.9672, 0.6585, 0.6674], ["Ga", 0.8757, 0.5812, 0.7806], ["O", 0.5956, 0.2449, 0.6184], ["Ga", 0.8682, 0.8027, 0.7055], ["O", 0.4374, 0.959, 0.9631], ["Ga", 0.6565, 0.1318, 0.6375], ["Ga", 0.1541, 0.7872, 0.7311], ["Ga", 0.5119, 0.2866, 0.9395], ["Nb", 0.3318, 0.585, 0.7208], ["Ga", 0.9969, 0.3469, 0.94], ["O", 0.4427, 0.1202, 0.9174], ["O", 0.8561, 0.838, 0.6664], ["O", 0.708, 0.8547, 0.6188], ["O", 0.1437, 0.8146, 0.6208], ["Nb", 0.1434, 0.0334, 0.8462], ["O", 0.1587, 0.6279, 0.7167], ["O", 0.0081, 0.993, 0.622], ["O", 0.4567, 0.1787, 0.6741], ["O", 0.3119, 0.9539, 0.7153], ["Nb", 0.3525, 0.4939, 0.6481], ["O", 0.65, 0.4469, 0.9193], ["Ga", 0.7755, 0.9282, 0.7547], ["O", 0.8544, 0.1779, 0.9605], ["O", 0.9361, 0.435, 0.6228], ["Nb", 0.212, 0.6568, 0.783], ["O", 0.146, 0.015, 0.921], ["O", 0.596, 0.0595, 0.7129], ["O", 0.5783, 0.0383, 0.8234], ["O", 0.4494, 0.5117, 0.7256], ["O", 0.104, 0.1076, 0.8151], ["O", 0.9626, 0.9735, 0.9652], ["O", 0.7353, 0.2524, 0.6664], ["O", 0.9667, 0.1158, 0.755], ["Ga", 0.5222, 0.0389, 0.8974], ["O", 0.3681, 0.6727, 0.962], ["Ga", 0.4587, 0.9839, 0.7416], ["O", 0.3107, 0.7587, 0.8135], ["Ga", 0.9678, 0.8336, 0.9424], ["O", 0.9318, 0.6767, 0.9148], ["O", 0.5744, 0.3151, 0.7231], ["O", 0.4634, 0.7686, 0.7121], ["O", 0.3548, 0.1706, 0.9614], ["O", 0.0167, 0.8321, 0.7243], ["Ga", 0.0095, 0.4439, 0.7115], ["Ga", 0.2893, 0.0815, 0.6954], ["Ga", 0.7046, 0.3313, 0.7524], ["O", 0.5786, 0.9257, 0.9146], ["O", 0.2655, 0.9719, 0.8366], ["O", 0.2411, 0.8132, 0.9172], ["O", 0.0837, 0.6442, 0.8696], ["O", 0.7715, 0.8969, 0.7175], ["O", 0.6961, 0.7137, 0.8802], ["O", 0.171, 0.3779, 0.6232], ["Ga", 0.9532, 0.6702, 0.8488], ["O", 0.0947, 0.482, 0.8009], ["O", 0.1646, 0.5175, 0.9187], ["Nb", 0.3358, 0.5015, 0.9375], ["O", 0.8081, 0.3852, 0.7872], ["Ga", 0.3928, 0.9111, 0.8352], ["O", 0.2637, 0.1726, 0.8705], ["Ga", 0.856, 0.9008, 0.879], ["Ga", 0.1067, 0.2106, 0.7299], ["O", 0.5459, 0.6557, 0.6583], ["O", 0.134, 0.3835, 0.7236], ["O", 0.4828, 0.4561, 0.6218]]}, "structure_after_r2scan": {"lattice_angstrom": [[9.567, 5.524, 0.0], [-9.567, 5.524, 0.0], [0.0, 0.0, 48.035]], "sites_fractional": [["Ga", 0.9923, 0.4925, 0.5863], ["Ga", 0.1676, 0.8293, 0.5827], ["Ga", 0.0036, 0.9976, 0.5831], ["Ga", 0.1694, 0.3378, 0.5842], ["Ga", 0.3382, 0.664, 0.5845], ["Ga", 0.3329, 0.1645, 0.5844], ["Ga", 0.5012, 0.4935, 0.5838], ["Ga", 0.6744, 0.8343, 0.5814], ["Ga", 0.5016, 0.9944, 0.5845], ["Ga", 0.6615, 0.3236, 0.5834], ["Ga", 0.8337, 0.6674, 0.5852], ["Ga", 0.8364, 0.1633, 0.5828], ["N", 0.1657, 0.6585, 0.5724], ["N", 0.3359, 0.9975, 0.5714], ["N", 0.1674, 0.1688, 0.5711], ["N", 0.3366, 0.4985, 0.5705], ["N", 0.5023, 0.83, 0.5702], ["N", 0.4988, 0.3279, 0.5697], ["N", 0.6668, 0.6623, 0.5707], ["N", 0.8404, 0.0011, 0.5693], ["N", 0.6687, 0.1604, 0.5702], ["N", 0.8292, 0.497, 0.572], ["N", 0.001, 0.8304, 0.57], ["N", 0.001, 0.3326, 0.5709], ["Ga", 0.1663, 0.6646, 0.5308], ["Ga", 0.3342, 0.0003, 0.5304], ["Ga", 0.1669, 0.1675, 0.5303], ["Ga", 0.3339, 0.4999, 0.5301], ["Ga", 0.4999, 0.833, 0.5299], ["Ga", 0.4997, 0.3327, 0.5298], ["Ga", 0.6667, 0.6654, 0.5301], ["Ga", 0.8348, 0.0008, 0.5293], ["Ga", 0.6667, 0.1656, 0.5299], ["Ga", 0.8328, 0.4999, 0.5308], ["Ga", 0.9995, 0.8328, 0.5298], ["Ga", 0.0004, 0.3337, 0.5303], ["N", 0.0, 0.5, 0.5167], ["N", 0.1667, 0.8333, 0.5167], ["N", 0.0, 0.0, 0.5167], ["N", 0.1667, 0.3333, 0.5167], ["N", 0.3333, 0.6667, 0.5167], ["N", 0.3333, 0.1667, 0.5167], ["N", 0.5, 0.5, 0.5167], ["N", 0.6667, 0.8333, 0.5167], ["N", 0.5, 0.0, 0.5167], ["N", 0.6667, 0.3333, 0.5167], ["N", 0.8333, 0.6667, 0.5167], ["N", 0.8333, 0.1667, 0.5167], ["Ga", 0.0, 0.5, 0.476], ["Ga", 0.1667, 0.8333, 0.476], ["Ga", 0.0, 0.0, 0.476], ["Ga", 0.1667, 0.3333, 0.476], ["Ga", 0.3333, 0.6667, 0.476], ["Ga", 0.3333, 0.1667, 0.476], ["Ga", 0.5, 0.5, 0.476], ["Ga", 0.6667, 0.8333, 0.476], ["Ga", 0.5, 0.0, 0.476], ["Ga", 0.6667, 0.3333, 0.476], ["Ga", 0.8333, 0.6667, 0.476], ["Ga", 0.8333, 0.1667, 0.476], ["N", 0.1667, 0.6667, 0.4626], ["N", 0.3333, 1.0, 0.4626], ["N", 0.1667, 0.1667, 0.4626], ["N", 0.3333, 0.5, 0.4626], ["N", 0.5, 0.8333, 0.4626], ["N", 0.5, 0.3333, 0.4626], ["N", 0.6667, 0.6667, 0.4626], ["N", 0.8333, 1.0, 0.4626], ["N", 0.6667, 0.1667, 0.4626], ["N", 0.8333, 0.5, 0.4626], ["N", 0.0, 0.8333, 0.4626], ["N", 1.0, 0.3333, 0.4626], ["Ga", 0.1667, 0.6667, 0.4219], ["Ga", 0.3333, 1.0, 0.4219], ["Ga", 0.1667, 0.1667, 0.4219], ["Ga", 0.3333, 0.5, 0.4219], ["Ga", 0.5, 0.8333, 0.4219], ["Ga", 0.5, 0.3333, 0.4219], ["Ga", 0.6667, 0.6667, 0.4219], ["Ga", 0.8333, 1.0, 0.4219], ["Ga", 0.6667, 0.1667, 0.4219], ["Ga", 0.8333, 0.5, 0.4219], ["Ga", 0.0, 0.8333, 0.4219], ["Ga", 1.0, 0.3333, 0.4219], ["N", 0.0, 0.5, 0.4086], ["N", 0.1667, 0.8333, 0.4086], ["N", 0.0, 0.0, 0.4086], ["N", 0.1667, 0.3333, 0.4086], ["N", 0.3333, 0.6667, 0.4086], ["N", 0.3333, 0.1667, 0.4086], ["N", 0.5, 0.5, 0.4086], ["N", 0.6667, 0.8333, 0.4086], ["N", 0.5, 0.0, 0.4086], ["N", 0.6667, 0.3333, 0.4086], ["N", 0.8333, 0.6667, 0.4086], ["N", 0.8333, 0.1667, 0.4086], ["Ga", 0.0, 0.5, 0.3678], ["Ga", 0.1667, 0.8333, 0.3678], ["Ga", 0.0, 0.0, 0.3678], ["Ga", 0.1667, 0.3333, 0.3678], ["Ga", 0.3333, 0.6667, 0.3678], ["Ga", 0.3333, 0.1667, 0.3678], ["Ga", 0.5, 0.5, 0.3678], ["Ga", 0.6667, 0.8333, 0.3678], ["Ga", 0.5, 0.0, 0.3678], ["Ga", 0.6667, 0.3333, 0.3678], ["Ga", 0.8333, 0.6667, 0.3678], ["Ga", 0.8333, 0.1667, 0.3678], ["N", 0.1667, 0.6667, 0.3545], ["N", 0.3333, 1.0, 0.3545], ["N", 0.1667, 0.1667, 0.3545], ["N", 0.3333, 0.5, 0.3545], ["N", 0.5, 0.8333, 0.3545], ["N", 0.5, 0.3333, 0.3545], ["N", 0.6667, 0.6667, 0.3545], ["N", 0.8333, 1.0, 0.3545], ["N", 0.6667, 0.1667, 0.3545], ["N", 0.8333, 0.5, 0.3545], ["N", 0.0, 0.8333, 0.3545], ["N", 1.0, 0.3333, 0.3545], ["H", 0.3333, 1.0, 0.3333], ["H", 0.1667, 0.1667, 0.3333], ["H", 0.3333, 0.5, 0.3333], ["H", 0.5, 0.8333, 0.3333], ["H", 0.6667, 0.6667, 0.3333], ["H", 0.6667, 0.1667, 0.3333], ["H", 0.8333, 0.5, 0.3333], ["H", 0.0, 0.8333, 0.3333], ["H", 1.0, 0.3333, 0.3333], ["Ga", 0.999, 0.503, 0.9995], ["Ga", 0.1623, 0.8378, 0.9998], ["Ga", 0.9996, 0.002, 0.0024], ["Ga", 0.1661, 0.3404, 0.9997], ["Ga", 0.3362, 0.6701, 0.0001], ["Ga", 0.3366, 0.1721, 0.9993], ["Ga", 0.4976, 0.5023, 0.9999], ["Ga", 0.671, 0.8425, 0.001], ["Ga", 0.4923, 0.9996, 0.0004], ["Ga", 0.6669, 0.3349, 0.0014], ["Ga", 0.8327, 0.6692, 0.0009], ["Ga", 0.8341, 0.1705, 0.9993], ["N", 0.1677, 0.6709, 0.0118], ["N", 0.3291, 0.0033, 0.0138], ["N", 0.1695, 0.1734, 0.0122], ["N", 0.3331, 0.5033, 0.0139], ["N", 0.5003, 0.8369, 0.0138], ["N", 0.501, 0.338, 0.0135], ["N", 0.6648, 0.6702, 0.0125], ["N", 0.8353, 0.0074, 0.0147], ["N", 0.6641, 0.1653, 0.0126], ["N", 0.8334, 0.5023, 0.0139], ["N", 0.9974, 0.8341, 0.0148], ["N", 0.9989, 0.3373, 0.0134], ["Ga", 0.1668, 0.6673, 0.0533], ["Ga", 0.3326, 0.0004, 0.054], ["Ga", 0.1678, 0.1682, 0.0535], ["Ga", 0.3333, 0.5004, 0.0541], ["Ga", 0.4999, 0.8338, 0.0541], ["Ga", 0.4998, 0.3339, 0.054], ["Ga", 0.6663, 0.667, 0.0537], ["Ga", 0.8334, 0.0013, 0.0545], ["Ga", 0.6665, 0.1659, 0.0537], ["Ga", 0.8338, 0.5004, 0.0542], ["Ga", 0.9998, 0.8331, 0.0546], ["Ga", 0.9997, 0.3337, 0.0538], ["N", 0.0, 0.5, 0.0674], ["N", 0.1667, 0.8333, 0.0674], ["N", 0.0, 0.0, 0.0674], ["N", 0.1667, 0.3333, 0.0674], ["N", 0.3333, 0.6667, 0.0674], ["N", 0.3333, 0.1667, 0.0674], ["N", 0.5, 0.5, 0.0674], ["N", 0.6667, 0.8333, 0.0674], ["N", 0.5, 0.0, 0.0674], ["N", 0.6667, 0.3333, 0.0674], ["N", 0.8333, 0.6667, 0.0674], ["N", 0.8333, 0.1667, 0.0674], ["Ga", 0.0, 0.5, 0.1081], ["Ga", 0.1667, 0.8333, 0.1081], ["Ga", 0.0, 0.0, 0.1081], ["Ga", 0.1667, 0.3333, 0.1081], ["Ga", 0.3333, 0.6667, 0.1081], ["Ga", 0.3333, 0.1667, 0.1081], ["Ga", 0.5, 0.5, 0.1081], ["Ga", 0.6667, 0.8333, 0.1081], ["Ga", 0.5, 0.0, 0.1081], ["Ga", 0.6667, 0.3333, 0.1081], ["Ga", 0.8333, 0.6667, 0.1081], ["Ga", 0.8333, 0.1667, 0.1081], ["N", 0.1667, 0.6667, 0.1215], ["N", 0.3333, 1.0, 0.1215], ["N", 0.1667, 0.1667, 0.1215], ["N", 0.3333, 0.5, 0.1215], ["N", 0.5, 0.8333, 0.1215], ["N", 0.5, 0.3333, 0.1215], ["N", 0.6667, 0.6667, 0.1215], ["N", 0.8333, 1.0, 0.1215], ["N", 0.6667, 0.1667, 0.1215], ["N", 0.8333, 0.5, 0.1215], ["N", 0.0, 0.8333, 0.1215], ["N", 1.0, 0.3333, 0.1215], ["Ga", 0.1667, 0.6667, 0.1622], ["Ga", 0.3333, 1.0, 0.1622], ["Ga", 0.1667, 0.1667, 0.1622], ["Ga", 0.3333, 0.5, 0.1622], ["Ga", 0.5, 0.8333, 0.1622], ["Ga", 0.5, 0.3333, 0.1622], ["Ga", 0.6667, 0.6667, 0.1622], ["Ga", 0.8333, 1.0, 0.1622], ["Ga", 0.6667, 0.1667, 0.1622], ["Ga", 0.8333, 0.5, 0.1622], ["Ga", 0.0, 0.8333, 0.1622], ["Ga", 1.0, 0.3333, 0.1622], ["N", 0.0, 0.5, 0.1755], ["N", 0.1667, 0.8333, 0.1755], ["N", 0.0, 0.0, 0.1755], ["N", 0.1667, 0.3333, 0.1755], ["N", 0.3333, 0.6667, 0.1755], ["N", 0.3333, 0.1667, 0.1755], ["N", 0.5, 0.5, 0.1755], ["N", 0.6667, 0.8333, 0.1755], ["N", 0.5, 0.0, 0.1755], ["N", 0.6667, 0.3333, 0.1755], ["N", 0.8333, 0.6667, 0.1755], ["N", 0.8333, 0.1667, 0.1755], ["Ga", 0.0, 0.5, 0.2163], ["Ga", 0.1667, 0.8333, 0.2163], ["Ga", 0.0, 0.0, 0.2163], ["Ga", 0.1667, 0.3333, 0.2163], ["Ga", 0.3333, 0.6667, 0.2163], ["Ga", 0.3333, 0.1667, 0.2163], ["Ga", 0.5, 0.5, 0.2163], ["Ga", 0.6667, 0.8333, 0.2163], ["Ga", 0.5, 0.0, 0.2163], ["Ga", 0.6667, 0.3333, 0.2163], ["Ga", 0.8333, 0.6667, 0.2163], ["Ga", 0.8333, 0.1667, 0.2163], ["N", 0.1667, 0.6667, 0.2296], ["N", 0.3333, 1.0, 0.2296], ["N", 0.1667, 0.1667, 0.2296], ["N", 0.3333, 0.5, 0.2296], ["N", 0.5, 0.8333, 0.2296], ["N", 0.5, 0.3333, 0.2296], ["N", 0.6667, 0.6667, 0.2296], ["N", 0.8333, 1.0, 0.2296], ["N", 0.6667, 0.1667, 0.2296], ["N", 0.8333, 0.5, 0.2296], ["N", 0.0, 0.8333, 0.2296], ["N", 1.0, 0.3333, 0.2296], ["H", 0.3333, 1.0, 0.2508], ["H", 0.1667, 0.1667, 0.2508], ["H", 0.3333, 0.5, 0.2508], ["H", 0.5, 0.8333, 0.2508], ["H", 0.6667, 0.6667, 0.2508], ["H", 0.6667, 0.1667, 0.2508], ["H", 0.8333, 0.5, 0.2508], ["H", 0.0, 0.8333, 0.2508], ["H", 1.0, 0.3333, 0.2508], ["O", 0.8053, 0.517, 0.8661], ["O", 0.0624, 0.6589, 0.7639], ["O", 0.9544, 0.6731, 0.8129], ["O", 0.3191, 0.3213, 0.6616], ["Ga", 0.6621, 0.0764, 0.7879], ["O", 0.834, 0.1556, 0.6224], ["Ga", 0.8531, 0.9915, 0.6439], ["O", 0.6847, 0.4606, 0.6562], ["O", 0.6297, 0.9453, 0.7617], ["O", 0.4634, 0.4809, 0.9615], ["Ga", 0.6199, 0.5031, 0.726], ["O", 0.7326, 0.5225, 0.7574], ["Nb", 0.0236, 0.8155, 0.646], ["O", 0.8487, 0.6961, 0.6234], ["Nb", 0.1519, 0.1645, 0.9037], ["O", 0.8436, 0.6652, 0.9627], ["O", 0.3822, 0.666, 0.6222], ["O", 0.9921, 0.8495, 0.8598], ["Nb", 0.1067, 0.6437, 0.9079], ["Ga", 0.6199, 0.2245, 0.6954], ["O", 0.734, 0.9466, 0.8627], ["O", 0.0215, 0.0795, 0.8721], ["O", 0.9986, 0.4261, 0.6732], ["O", 0.8508, 0.1507, 0.8043], ["O", 0.1426, 0.8617, 0.9622], ["Ga", 0.7451, 0.1083, 0.8478], ["O", 0.3027, 0.3434, 0.9151], ["O", 0.4484, 0.6617, 0.8535], ["Ga", 0.3035, 0.9885, 0.9414], ["O", 0.3255, 0.6066, 0.7608], ["Ga", 0.5483, 0.8163, 0.6381], ["O", 0.978, 0.4911, 0.9609], ["Ga", 0.8592, 0.4615, 0.6565], ["O", 0.6765, 0.9591, 0.6638], ["O", 0.6816, 0.179, 0.8778], ["Ga", 0.8243, 0.5005, 0.9443], ["O", 0.8458, 0.3573, 0.725], ["O", 0.0095, 0.1607, 0.6592], ["O", 0.7272, 0.6327, 0.6999], ["O", 0.6801, 0.8869, 0.9635], ["O", 0.1524, 0.993, 0.6669], ["Ga", 0.1671, 0.1475, 0.6456], ["O", 0.4621, 0.6466, 0.9118], ["O", 0.2349, 0.1727, 0.7175], ["O", 0.9062, 0.4162, 0.9123], ["O", 0.8438, 0.8898, 0.7855], ["O", 0.3158, 0.1695, 0.6222], ["Ga", 0.9999, 0.3169, 0.6436], ["O", 0.5811, 0.1539, 0.7657], ["Ga", 0.7487, 0.5902, 0.8947], ["Ga", 0.6391, 0.9263, 0.7011], ["Ga", 0.4906, 0.3012, 0.6421], ["O", 0.5229, 0.9683, 0.6227], ["O", 0.8707, 0.8997, 0.9181], ["Ga", 0.7094, 0.6394, 0.6589], ["O", 0.314, 0.8473, 0.7604], ["O", 0.4576, 0.8957, 0.8705], ["Ga", 0.9335, 0.3512, 0.8091], ["O", 0.2982, 0.5425, 0.6793], ["Ga", 0.825, 0.3642, 0.8775], ["O", 0.676, 0.3415, 0.9631], ["O", 0.8868, 0.3054, 0.8467], ["Ga", 0.5109, 0.8492, 0.9479], ["O", 0.1707, 0.3865, 0.9621], ["Ga", 0.9676, 0.0703, 0.7933], ["Ga", 0.8544, 0.0215, 0.9441], ["Nb", 0.5483, 0.7703, 0.8793], ["O", 0.0112, 0.1965, 0.9203], ["O", 0.9705, 0.6599, 0.6672], ["Ga", 0.8875, 0.5839, 0.7807], ["O", 0.5998, 0.2495, 0.6186], ["Ga", 0.877, 0.8089, 0.7054], ["O", 0.4448, 0.961, 0.9628], ["Ga", 0.6613, 0.1366, 0.6371], ["Ga", 0.1629, 0.7903, 0.7316], ["Ga", 0.5241, 0.2848, 0.9391], ["Nb", 0.3428, 0.5894, 0.7208], ["Ga", 0.0033, 0.3491, 0.9399], ["O", 0.455, 0.1208, 0.9169], ["O", 0.8607, 0.84, 0.6662], ["O", 0.7098, 0.8573, 0.6189], ["O", 0.1471, 0.8171, 0.6206], ["Nb", 0.154, 0.0362, 0.8466], ["O", 0.1713, 0.6346, 0.7164], ["O", 0.0105, 0.9944, 0.622], ["O", 0.4582, 0.1792, 0.6738], ["O", 0.3196, 0.9584, 0.7157], ["Nb", 0.3578, 0.4977, 0.6479], ["O", 0.6586, 0.4477, 0.9192], ["Ga", 0.7896, 0.9397, 0.7545], ["O", 0.8608, 0.1817, 0.9606], ["O", 0.9395, 0.4371, 0.623], ["Nb", 0.2246, 0.6628, 0.783], ["O", 0.1574, 0.0185, 0.9207], ["O", 0.602, 0.0637, 0.7126], ["O", 0.5894, 0.0436, 0.8234], ["O", 0.4584, 0.5139, 0.7256], ["O", 0.1144, 0.1094, 0.8154], ["O", 0.9712, 0.9791, 0.9651], ["O", 0.7393, 0.2548, 0.6664], ["O", 0.9785, 0.1243, 0.7556], ["Ga", 0.536, 0.0405, 0.8971], ["O", 0.3748, 0.6762, 0.9618], ["Ga", 0.467, 0.9902, 0.7418], ["O", 0.3257, 0.7633, 0.8135], ["Ga", 0.9749, 0.8375, 0.9428], ["O", 0.9387, 0.6746, 0.9153], ["O", 0.5876, 0.3219, 0.7227], ["O", 0.4751, 0.7728, 0.7122], ["O", 0.3661, 0.1719, 0.9611], ["O", 0.0264, 0.8353, 0.7236], ["Ga", 0.0219, 0.4512, 0.7115], ["Ga", 0.2913, 0.0802, 0.6951], ["Ga", 0.7174, 0.3358, 0.752], ["O", 0.5907, 0.9278, 0.9147], ["O", 0.2769, 0.9755, 0.8372], ["O", 0.2495, 0.8154, 0.9171], ["O", 0.0924, 0.6453, 0.87], ["O", 0.7855, 0.9084, 0.7173], ["O", 0.7055, 0.7145, 0.8802], ["O", 0.1737, 0.3796, 0.6231], ["Ga", 0.9633, 0.6723, 0.849], ["O", 0.1062, 0.4875, 0.8006], ["O", 0.1724, 0.5196, 0.919], ["Nb", 0.3425, 0.5043, 0.9374], ["O", 0.8199, 0.388, 0.7872], ["Ga", 0.4048, 0.9153, 0.8351], ["O", 0.2721, 0.1781, 0.8707], ["Ga", 0.865, 0.9015, 0.879], ["Ga", 0.1173, 0.218, 0.7303], ["O", 0.5505, 0.6579, 0.6579], ["O", 0.1458, 0.3901, 0.7236], ["O", 0.487, 0.4578, 0.6216]]}, "definitions": "The barrier for holes is the channel's valence edge less the insulator's, and that for electrons is the insulator's conduction edge less the channel's. By our own rule, the glass's valence edge passes over one filled level for every 20 anions, which in oxides usually puts it 0.2 to 0.7 eV under the highest, and with nitrogen can put it further. Its conduction edge passes over up to as many empty levels that are spread over fewer than ten atoms.", "run_times": ["r²SCAN and HSE06 on the channel's crystal (4 atoms): 11 s on 16 vCPUs (Intel Xeon).", "melt, quench and vibrations of the glass with PET-MAD, 6 runs (119 atoms): 2,538 to 2,994 s each on 4 vCPUs (AMD EPYC).", "r²SCAN relaxation of the glass in the DFT code, 6 runs (119 atoms): 226 to 784 s each on 16 vCPUs (AMD EPYC).", "levels of the glass in the DFT code, once with HSE06 and twice with dielectric-dependent PBE0, 6 runs (119 atoms): 378 to 863 s each on 16 vCPUs (AMD EPYC, Intel Xeon).", "melt and quench of the insulator on the channel with PET-MAD, 10 runs (301 atoms): 961 to 3,075 s each on 16 vCPUs (AMD EPYC, Intel Xeon).", "r²SCAN relaxation of the stack in the DFT code, 10 runs (391 atoms): 433 to 1,343 s each on 16 vCPUs (AMD EPYC, Intel Xeon)."]}